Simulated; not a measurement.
{"formula": "RbTl2GeS3", "space_group": "C2/m", "property": "effective masses", "method": {"name": "r²SCAN+rVV10 without spin–orbit coupling or phonons, as the bare bands' conductivity masses, averaged over each edge's carriers at 300 K", "program": "The DFT code and BoltzTraP2 26.3.1", "known_error": "Without spin–orbit coupling, masses in compounds of Tl, Pb, Bi, Po or At can be far off, and in our tests on two lead chalcogenides were about four times the measured ones or more."}, "notes": ["A carrier's mass is the harmonic mean over directions.", "The distance to the next band is the least at one k-point, among the states within 0.1 eV of the edge.", "Spin–orbit coupling on its heavy atoms can change the masses markedly.", "Coordinates of k are in the reciprocal axes of the conventional cell.", "The remaining notes are on the crystal's structure and ground state.", "The gap in r²SCAN+rVV10 is typically 20 to 30% too narrow, by our tests.", "With spin–orbit coupling a gap in r²SCAN+rVV10 is usually too narrow, so it needn't be nearer the real one than the gap without."], "caution": "Some of these results are doubtful; see the notes after them.", "structure": {"cell": {"a": 8.637, "b": 12.452, "c": 8.1, "beta": 112.66}, "sites": [["Rb", "4g", 0, 0.1579, 0], ["Tl", "4f", 0.25, 0.25, 0.5], ["Tl", "4i", 0.2973, 0, 0.8123], ["Ge", "4i", 0.3854, 0, 0.3529], ["S", "4i", 0.1399, 0, 0.3784], ["S", "8j", 0.0841, 0.3553, 0.7929]], "relaxed_in": "r²SCAN+rVV10", "starting_structure": "a calculated one, made by putting other elements into a structure from the Materials Project or the Crystallography Open Database and relaxing it with the learned potential PET-OMat"}, "values": {"electron_mass_mₑ": 0.75, "electron_masses_by_direction_mₑ": {"at 12° from c": 0.6, "along b": 0.64, "at 12° from the normal to the bc plane": 1.3}, "electron_density_of_states_mass_mₑ": 1.1, "effective_density_of_conduction_states_at_300_K_per_cm3": 2.8e+19, "conduction_bottom_at": "near k = (0.11, 1, 0)", "distance_to_the_next_conduction_band_eV": 0.41, "hole_mass_mₑ": 1.6, "hole_masses_by_direction_mₑ": {"at 5° from the normal to the ab plane": 0.72, "along b": 3.1, "at 5° from a": 6.4}, "hole_density_of_states_mass_mₑ": 3.7, "effective_density_of_valence_states_at_300_K_per_cm3": 1.8e+20, "valence_top_at": "near k = (0.41, 0, −0.6)", "distance_to_the_next_valence_band_eV": 0.05}, "ground_state": {"method": "r²SCAN+rVV10", "program": "dft", "energy_above_hull_meV_per_atom": 16, "magnetic_order": "none"}, "notes_on_the_results": {"notes": ["The valence band comes within 0.02 eV of its top at the zone-boundary point k = (0, 0, 0.5) too.", "HSE06 puts the conduction bottom at zone-boundary point k = (0, 1, 0), so the electrons' masses may differ from these.", "HSE06 puts the valence top near k = (0.35, 0.06, −0.57), so the holes' masses may differ from these."]}, "run_times": {"this_property": ["r²SCAN+rVV10 single point with band energies, 6 runs (14 atoms, 3×3×3 k-mesh): from 8 s (bands at 43 k-points) to 40 s (bands at 320 k-points) on 16 vCPUs, summing to 2.2 min.", "r²SCAN+rVV10 single point with band energies (14 atoms, 3×3×3 k-mesh, bands at 2 k-points): 23 s on 4 vCPUs (Intel Xeon).", "BoltzTraP2, band interpolation and Boltzmann transport (14 atoms, 4 bands, 594 irreducible k-points): 20 s on 4 vCPUs (AMD EPYC).", "Together these used 38 vCPU-minutes."]}}